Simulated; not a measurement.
{"formula": "Ce2OBr3", "space_group": "C2/m", "property": "refractive index and optical absorption", "method": {"name": "r²SCAN+rVV10 by independent particles, moved to HSE06's gap, without excitons, local fields, phonons or spin–orbit coupling", "program": "dft", "known_error": "We have no test on magnets, and in our tests on 54 other crystals with direct gaps over 1.2 eV, it missed the refractive index measured below the gap by 3% on average."}, "notes": ["Spin–orbit coupling, which is left out, splits a partly filled f shell, and may change the gap and this spectrum markedly.", "The onsets share the error of HSE06's gap. We have no test on such magnets, and in our tests on 44 magnetic insulators of 3d metals HSE06 missed the measured gap by 0.7 eV on average.", "Coordinates of k are in the reciprocal axes of the conventional cell.", "The remaining notes are on the crystal's structure and ground state.", "r²SCAN leaves the 4f electron of trivalent Ce at the Fermi level, which can make an insulator a metal. A partly filled 4f shell has several states in r²SCAN, and a calculation can end in one that is up to 0.1 eV per atom above the lowest.", "Beside the open 4f shell of trivalent Ce, Eu or Yb, the gap in r²SCAN+rVV10 usually opens at the 4f levels, and was 4 to 8 times too narrow in our tests on five oxides.", "r²SCAN+rVV10 can choose the wrong magnetic order, or give one to a crystal that really has none."], "caution": "The crystal's structure or ground state is in some doubt; see the notes after the results.", "values": {"refractive_index_at_long_wavelengths": 2.31, "electronic_permittivity": 5.35, "refractive_index_at_589_nm": 2.01, "refractive_index_at_589_nm_by_polarisation": {"along b": 1.73, "at 14° from c": 2.09, "at 14° from a": 2.21}, "birefringence_at_long_wavelengths": 0.064, "birefringence_at_589_nm": 0.482, "abbe_number": null, "onset_of_direct_absorption_at_1_per_μm_eV": 1.53, "onset_above_band_gap_eV": 0.29, "onset_of_direct_absorption_at_10_per_μm_eV": 1.59, "direct_absorption_at_589_nm_per_μm": 7.4, "efficiency_of_an_ideal_solar_cell_0.5_μm_thick_by_direct_absorption_percent": 24.0}, "structure": {"cell": {"a": 16.612, "b": 4.114, "c": 10.905, "beta": 118.35}, "sites": [["Ce", "4i", 0.0855, 0, 0.4504], ["Ce", "4i", 0.3697, 0, 0.2156], ["O", "4i", 0.0766, 0, 0.6615], ["Br", "4i", 0.1599, 0, 0.0124], ["Br", "4i", 0.2658, 0, 0.3791], ["Br", "4i", 0.4491, 0, 0.7771]], "relaxed_in": "r²SCAN+rVV10", "starting_structure": "a calculated one from the Alexandria database"}, "ground_state": {"method": "r²SCAN+rVV10", "program": "dft", "energy_above_hull_meV_per_atom": 16, "magnetic_order": "ferrimagnetic", "kind_of_order_is_decided_in_this_method": false}, "notes_on_the_results": {"notes": ["Every transition is moved up by 0.97 eV, which makes the least direct gap 1.53 eV, as in HSE06. The band gap in HSE06 is 1.24 eV, and without phonons nothing is absorbed between the two.", "The transition across r²SCAN+rVV10's least direct gap, at a point near k = (0, 0.48, 0), is weak: its Kane energy 2|p|²/m is 0.02 eV, as a mean over polarisations. That is summed over the 2 transitions within about 0.03 eV of the lowest. No transition at that point up to 3.0 eV higher has a mean Kane energy of 1 eV. But absorption is strong just above that gap, so the transition across the least direct gap doesn't describe the edge.", "The polarisations' onsets lie close together: their spread, from where one reaches 1 per μm to where all do, is 0.03 eV.", "Up to 9 eV, the mean ε₂, smoothed by 0.1 eV, has peaks of 3.5 at 1.7 eV, 3.2 at 2.5 eV and 2.2 at 3.7 eV.", "Light of 589 nm lies above the direct gap, so the index there is the real part of a complex one, which we haven't tested and which can change fast with the wavelength. The mean index doesn't rise from 656 nm to 486, where it is 2.19 and 2.04, so it has no Abbe number.", "The mean indices, the absorption, its onsets and the efficiency are from n and k averaged over the three principal polarisations, whose permittivities are the eigenvalues of the complex tensor. The electronic permittivity is the mean of those eigenvalues in the static limit, and so needn't be the mean index squared. At 589 nm the three polarisations have indices of 1.73, 2.10 and 2.20, and coefficients 4πk/λ of 14, 4.3 and 3.9 per μm. Where the polarisations differ much, a real film or powder can be far from their mean, depending on its grains' size and orientation.", "Sunlight (AM1.5G) offers 37.9 mA/cm² above the band gap of 1.24 eV, of which a film 500 nm thick on a mirror, with no reflection at its front, absorbs 27.8 by direct transitions. With only the radiative loss of a perfect absorber with that gap, a film's efficiency would be 24.0%. That is as uncertain as the absorption near the edge.", "The shift exceeds the gap that it corrects, so the strength of the absorption near the edge is uncertain. Where that absorption is strong, the index is uncertain too, even at long wavelengths. A first run for the transitions at the least direct gap, which isn't listed, settled in another electronic state. It was repeated from the ground state's saved density, and its time includes finding that density again. That density is from an SCF without the optical output, with a smearing of 0.05 eV, starting moments of up to 1.05 μB (the ground state's reach 1.05) and the setting mixing: {negative_modes: turned, algorithm: broyden, beta: 0.15}. The listed iterations are the optical run's alone. In a magnet one shift for all transitions is crude, and those within an ion's own shell, which colour many such crystals, are missing. Its magnetic order, with its orbitals, has less symmetry than the given structure, and so adds to any difference between polarisations. Domains, or warmth, would average that part out. r²SCAN+rVV10 misplaces the f levels of Ce, so the transitions from or to them are unreliable.", "The remaining notes are on the crystal's structure and ground state.", "The crystal's strongest bonds, judged by their lengths, formed layers before its relaxation, and now form a three-dimensional network.", "The magnetic order is undecided, since the runs disagree on how the lowest states rank."]}, "run_times": {"this_property": ["HSE06 single point with band energies, with its SCF unconverged (12 atoms, 24 k-points, bands at 3 k-points, spin-polarised): 1.8 min on 16 vCPUs (Intel Xeon).", "HSE06 single point with band energies, 2 runs (12 atoms, 24 k-points, bands at 3 k-points, spin-polarised): 11 to 38 min each on 16 vCPUs (Intel Xeon).", "PBEsol+U single point, with its SCF unconverged (12 atoms, 12 k-points, spin-polarised): 5.2 min on 4 vCPUs (Intel Xeon).", "PBEsol+U single point, 2 runs (12 atoms, 12 k-points, spin-polarised): 42 s to 7.3 min each on 4 vCPUs (Intel Xeon).", "PBEsol+U search for the lowest filling of the orbitals (12 atoms, 12 k-points, spin-polarised, light settings): 88 s on 4 vCPUs (Intel Xeon).", "r²SCAN+rVV10 single point with independent-particle optics, 2 runs (12 atoms, 120 k-points, spin-polarised): 15 min (1 k-point for the optics, 67 empty bands) and 23 min (107 empty bands, k·p interpolation between the k-points) on 16 vCPUs (Intel Xeon).", "Together these used 25 vCPU-hours."]}}